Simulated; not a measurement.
{"fragment": "SiH", "formula": "SiH", "covered_by": "F*, 12 in the cell, or 11.8 a nm²", "face": "Ru(0001)", "about": "Part of a network of reactions for the thermal atomic layer deposition of Ru on itself. The slab was cut from the crystal at rev-vdW-DF2's lattice (a = 2.711, c = 4.276 Å), and is 6.4 Å thick, with its lowest 50% of atoms held. In rev-vdW-DF2's tests of this slab with Cl, CO and an adatom, a finer k-mesh than the energies' moved an energy of adsorption by up to 0.01 eV (0.5%), a wider cell (where the site was the same) by 0.01 eV (0.6%), and more held layers by 0.07 eV (3.3%), where the percentages are of those energies' mean size.", "method": "Plane-wave PAW DFT in our DFT code. rev-vdW-DF2 made the structures and vibrations, from starts that learned potentials proposed, and r²SCAN+rVV10, optB88-vdW and RPBE are single points on those structures. optB88-vdW is close kin to rev-vdW-DF2, so their agreement shows little. RPBE has no dispersion, so it binds large fragments too weakly, to the slab and to each other. A star marks what is adsorbed. Energies are electronic, with no zero-point energy unless they say so. PET-MAD ran with D3 dispersion. The slab is Ru64, with its lowest 32 atoms held, in a cell of 1.02 nm² by 22.5 Å, with a dipole correction. Its k-mesh is 2×2 shifted for structures and 3×3 shifted for energies, which are extrapolated from a Gaussian smearing of 0.2 eV. Each energy had a search for lower electronic states. rev-vdW-DF2's also tested for a magnet, and the other methods have spin only where it found one. In a bond or a structure the slab's atoms are marked (s) and the layer's (l), and z is from the slab's highest atom under the layer alone. Atoms count as bonded within 1.22 times the sum of their covalent radii plus 0.1 Å, and hollows of different stacking aren't told apart. Wavenumbers are with the slab held still, so by the reduced mass the stretch of a bond to one of its atoms is too low, by up to about half where that atom is much the lighter. The layer is held still too, so the stretch of a heavy atom's bond to one of its light atoms can be several times too low. The layer's copies are spectators, and whatever the equation names is added to them. Every structure has that same count, which stay whole on the slab but are arranged anew, and its energy is taken against the layer alone, as its own search arranged it, which needn't be the lowest way. What is added can squeeze the spectators into the rest of a small cell, which can cost more than on a wide face at this coverage. Only a metal atom that is added, bare or in a complex, may bond to spectators, and not if one of its ligands is their like. Any other bond to one counts as another species, and so as another step. Whether such a layer would form, or last at a process's temperature, isn't tested here.", "the_layer_alone_in_rev-vdW-DF2": {"copies_by_their_bonds": {"F to 3 Ru": 8, "F to 1 Ru": 4}}, "known_errors": ["Against 9 binding energies of H, O and small molecules on Ru, Rh and Ir, derived from measurements, the mean absolute error was 0.33 eV (29% of the mean size) in rev-vdW-DF2, 0.49 (43%) in r²SCAN+rVV10, 0.33 (29%) in optB88-vdW and 0.29 (25%) in RPBE. In rev-vdW-DF2, all of them were too strong. RPBE's error is mostly that of NH₃ and two alkanes, which it binds too weakly or not at all. In rev-vdW-DF2, 7 differences between them of over 0.2 eV (0.61 on average) were 25% off, and 100% had the right sign. So rev-vdW-DF2 missed our pass mark (0.2 eV and 25%, with differences under 50% off and 85% right in sign). Trends between faces are barely tested. No measured case had a halogen, a precursor or a large ligand, or was on Mo or a compound.", "That check is of clean faces. Among spectators only two values were checked, water's binding among O on Ru and CO's barrier to burning among O on Rh (with 0.44 of a layer, against the measured 0.5), and the mean absolute error was 0.18 eV (20% of the mean size) in rev-vdW-DF2, 0.33 (37%) in r²SCAN+rVV10, 0.18 (21%) in optB88-vdW and 0.27 (30%) in RPBE. These are too few for a pass.", "A lower arrangement may exist. A fragment that is no step's reactant has seldom had such a start.", "Of 161 random states and tops on covered faces, a search twice as long from another seed found one lower by over 0.1 eV for 29 (18%), by 1.12 eV at most, and only a higher one for 25. It found one for 1 of the 2 that had none.", "In 14 random cases with no spin in the narrower cells, VASP's r²SCAN+rVV10 gave the saddles' heights over their two ends within 0.008 eV of this program's on average (1.0% of their mean size), and 0.04 eV at worst."], "search": "The learned potential PET-MAD relaxed 72 starts, and then 32 changes to the lowest. Some were set aside, as a spectator rose out of contact with the slab (24 starts); it bonded to a spectator (23 starts); it broke up (4 starts). Another learned potential relaxed the lowest again. DFT relaxed 5 of the proposed structures.", "reaction": "SiH4(g) → SiH* + 1.5 H2(g)", "its_energy_eV": {"covered": {"rev-vdW-DF2": -0.45, "r²SCAN+rVV10": -0.4, "optB88-vdW": -0.31, "RPBE": 0.2, "range": "0.65 eV, 191% of their mean size (0.14 eV without RPBE)", "signs": "differ, but only by RPBE's"}, "clean": {"rev-vdW-DF2": -1.64, "r²SCAN+rVV10": -1.77, "optB88-vdW": -1.51, "RPBE": -1.22}}, "rise_from_the_clean_face_eV": {"rev-vdW-DF2": 1.19, "r²SCAN+rVV10": 1.37, "optB88-vdW": 1.2, "RPBE": 1.42, "range": "0.23 eV, 18% of their mean size (0.18 eV without RPBE)", "signs": "agree"}, "in_rev-vdW-DF2": {"bonded": "Si to 3 Ru", "bonded_on_the_clean_face": "Si to 3 Ru", "bonds_to_the_slab_Å": {"Si1–Ru(s)": [2.35, 2.36, 2.36]}, "own_bonds_Å": {"Si1–H2": 1.49}, "bader_charge_e": 0.94, "bader_charges_e": {"Si1": 1.46, "H2": -0.52}, "work_function_eV": {"the_layer_alone": 7.5, "with_it": 7.17}, "wavenumbers_cm-1": "217 224 371 461 475 2177", "to_the_nearest_spectators_Å": ["Si1–F(l) 2.87", "Si1–F(l) 2.98", "Si1–F(l) 3.03"], "structure_Å": "Si1 0.00 0.00 1.70; H2 -0.02 0.00 3.19; Ru(s) -1.43 -0.83 0.02; Ru(s) 1.44 -0.80 0.02; Ru(s) -0.02 1.69 0.05; F(l) -0.64 2.80 1.70; F(l) -2.71 1.23 1.86; F(l) 0.11 -3.02 1.90"}, "doubts": ["Some of these results are doubtful; see the notes after them."], "notes_on_the_results": {"doubts": ["In rev-vdW-DF2 2 of 5 starts of SiH* didn't stay as they were. The lowest of those bonded to a spectator, or changed or pushed off one, 0.87 eV below the given state, which may be short-lived."]}, "run_times": ["a search for a fragment's layers with the learned potential PET-MAD (88 atoms): 1,569 s on 16 vCPUs (AMD EPYC).", "anneals by molecular dynamics, and relaxations with a learned potential, and not DFT (76 atoms): 120 s on one shared H100.", "relaxations with a learned potential, and not DFT, 2 runs (76 to 78 atoms): 2 to 3 s each on one shared H100.", "rev-vdW-DF2 relaxation of a slab in our DFT code, 9 runs (76 to 78 atoms): 44 to 618 s each on 16 vCPUs (AMD EPYC, Intel Xeon).", "rev-vdW-DF2 single point on a slab in our DFT code, with a search for lower electronic states, 3 runs (76 to 78 atoms): 32 to 511 s each on 16 vCPUs (AMD EPYC, Intel Xeon).", "a search for a fragment's poses with the learned potential PET-MAD (66 atoms): 82 s on 16 vCPUs (AMD EPYC).", "a search for a fragment's poses among spectators with the learned potential PET-MAD (78 atoms): 303 s on 16 vCPUs (AMD EPYC).", "r²SCAN+rVV10 single point on a slab in our DFT code, with a search for lower electronic states, 2 runs (76 to 78 atoms): 122 to 337 s each on 16 vCPUs (AMD EPYC, Intel Xeon).", "optB88-vdW single point on a slab in our DFT code, with a search for lower electronic states, 2 runs (76 to 78 atoms): 39 to 72 s each on 16 vCPUs (AMD EPYC, Intel Xeon).", "RPBE single point on a slab in our DFT code, with a search for lower electronic states, 2 runs (76 to 78 atoms): 35 to 90 s each on 16 vCPUs (AMD EPYC, Intel Xeon).", "rev-vdW-DF2 force constants of an adsorbate by finite differences in our DFT code (78 atoms): 189 s on 16 vCPUs (Intel Xeon)."]}